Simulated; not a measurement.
{"formula": "CuSeS", "space_group": "Pmn2_1", "property": "Bader charges", "method": {"name": "r²SCAN, with Bader's analysis of the density", "program": "our DFT code", "known_error": "In our tests on over 100 crystals, our DFT code's and VASP's mean charges of an element differed by 0.01 e in the median, and by about 0.3 e at most, in perchlorates, where our DFT code's match a calculation with all the electrons."}, "notes": ["A Bader charge is not an oxidation state: in a salt it's usually smaller, and in an alloy it also counts how the atoms share the space.", "Our own script averages the atoms' charges, and gives any maximum of the density on a bond between two like atoms of a non-metal or metalloid to those atoms.", "Electrons between the atoms, as in an electride, count as an atom's unless the density has a maximum there."], "values": {"mean_charges_e": {"Cu": 0.61, "Se": -0.11, "S": -0.5}, "mean_basin_volumes_Å3": {"Cu": 11.5, "Se": 22.0, "S": 20.3}}, "structure": {"cell": {"a": 3.677, "b": 4.883, "c": 5.995}, "sites": [["Cu", "2a", 0, 0.224, 0], ["Se", "2a", 0, 0.4299, 0.389], ["S", "2a", 0, 0.0714, 0.6085]], "relaxed_in": "r²SCAN", "starting_structure": "a calculated one from the Open Quantum Materials Database"}, "ground_state": {"method": "r²SCAN", "program": "our DFT code", "energy_above_hull_meV_per_atom": 50, "magnetic_order": "none"}, "run_times": {"this_property": ["Our DFT code, r²SCAN single point with Bader charges (6 atoms, 840 k-points): 43 s on 4 vCPUs (Intel Xeon)."]}}